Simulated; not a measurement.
{"formula": "MgAg3Au2", "space_group": "R32", "property": "plasma frequency and Fermi velocity", "method": {"name": "r²SCAN", "program": "The DFT code and BoltzTraP2 26.3.1", "known_error": "In our tests on 28 metals, its plasma frequencies missed the measured ones by 13% in the median and were mostly too high, most of all in the magnets Fe and FeSn, at 1.7 and 2.6 times the measured."}, "notes": ["BoltzTraP2 interpolated the bands from 627 irreducible k-points. The sums over the Fermi surface are at 300 K, without spin–orbit coupling. The plasma frequency is Drude's, unscreened. All electrons are taken to have one mean free path λ, which isn't calculated. Correlations that make electrons heavier are left out."], "structure": {"cell": {"a": 4.998, "c": 14.457}, "sites": [["Mg", "3a", 0, 0, 0], ["Ag", "9e", 0.6692, 0, 0.5], ["Au", "6c", 0, 0, 0.3316]], "relaxed_in": "r²SCAN", "starting_structure": "a calculated one, made by putting other elements into a structure from the Materials Project or the Crystallography Open Database and relaxing it with the learned potential PET-OMat"}, "values": {"plasma_frequency_eV": 7.16, "rms_fermi_velocity_1e5_m_per_s": 11.3, "resistivity_times_mean_free_path_1e-16_ohm_m2": 11.4, "lowest_plasma_frequency_eV": 7.12, "highest_plasma_frequency_eV": 7.17, "resistivity_times_mean_free_path_along_best_axis_1e-16_ohm_m2": 11.3, "resistivity_times_mean_free_path_along_worst_axis_1e-16_ohm_m2": 11.5}, "ground_state": {"method": "r²SCAN", "program": "dft", "energy_above_hull_meV_per_atom": 34, "magnetic_order": "none"}, "notes_on_the_results": {"notes": ["The plasma frequency is 7.17 eV in the ab plane and 7.12 along c, with a root mean square of 7.16. On their own k-mesh, these sums have 0.26 states per eV and atom at the Fermi level.", "The resistivity times λ is 11.3 × 10⁻¹⁶ Ω m² in the ab plane and 11.5 along c, with a harmonic mean of 11.4."]}, "run_times": {"this_property": ["r²SCAN single point with band energies, 4 runs (6 atoms, 448 k-points): from 17 s (bands at 94 k-points) to 60 s (bands at 320 k-points) on 4 vCPUs, summing to 2.7 min.", "r²SCAN single point with band energies (6 atoms, 448 k-points, bands at 627 k-points): 19 s on 16 vCPUs (AMD EPYC).", "BoltzTraP2, band interpolation and Boltzmann transport, 3 runs (6 atoms, 4 bands): from 8 s (94 irreducible k-points) to 12 s (231 irreducible k-points) on 4 vCPUs (AMD EPYC), summing to 30 s.", "Together these used 18 vCPU-minutes."]}}